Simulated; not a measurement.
{"formula": "YAgMo2O8", "space_group": "C2/m", "property": "Seebeck coefficient against doping and temperature", "of": {"carriers": "electrons"}, "method": {"name": "Boltzmann equation at a constant relaxation time, on HSE06's bands with spin–orbit coupling, as our own script fitted them to its levels and r²SCAN's", "program": "The DFT code and BoltzTraP2 26.3.1", "known_error": "In our only tests with gaps over 1 eV in r²SCAN, on three oxides and TiCoSb, whose gaps reach 2.2 eV, it fell short of all 14 measured coefficients, typically by a third."}, "notes": ["BoltzTraP2 interpolated the bands from 148 k-points that symmetry leaves distinct, and misses further points near the edges by about 1 meV.", "Each mass is that of one parabolic band with as many electrons and the same conductivity or Seebeck coefficient.", "The values without an axis are for grains of all orientations side by side. In so low a symmetry the axes are the conductivity's principal ones, which are found anew at each doping and temperature.", "While one sign of carrier conducts, the coefficient depends on how the relaxation time changes with energy, and not on its length. The second set of values has scattering in proportion to the density of states, which in doped crystals missed measurements by more, nearly always falling short, and sometimes had the wrong sign.", "Doping only moves the Fermi level in the static crystal's bands, which is crude at 10²¹ per cm³. Phonon drag and polarons are left out, and whether the crystal can be so doped or so heated isn't calculated.", "The remaining notes are on the crystal's structure and ground state.", "r²SCAN puts Cu's and Ag's filled d levels too high, so such a compound's gap is typically 0.8 to 1.5 eV too narrow, and can close."], "caution": "Some of these results are doubtful; see the notes after them.", "values": {"net_doping_per_cm3": [1e+18, 1e+19, 1e+20, 1e+21], "seebeck_coefficient_microvolt_per_K": {"300 K": [-644, -447, -259, -102], "600 K": [-741, -542, -345, -157], "900 K": [-786, -588, -390, -195]}, "seebeck_coefficient_with_scattering_by_density_of_states_microvolt_per_K": {"300 K": [-540, -342, -156, -33], "600 K": [-660, -462, -267, -94], "900 K": [-723, -525, -328, -140]}, "seebeck_coefficient_by_axis_microvolt_per_K": {"best conducting": {"300 K": [-647, -450, -263, -100], "600 K": [-738, -540, -343, -152], "900 K": [-781, -582, -384, -190]}, "second": {"300 K": [-633, -436, -245, -98], "600 K": [-732, -534, -338, -150], "900 K": [-780, -582, -384, -189]}, "third": {"300 K": [-666, -469, -282, -119], "600 K": [-767, -569, -372, -182], "900 K": [-811, -613, -415, -220]}}, "conductivity_over_relaxation_time_1e18_per_ohm_m_s": {"300 K": [0.012, 0.12, 1.1, 7.9], "600 K": [0.0069, 0.069, 0.68, 5.6], "900 K": [0.0048, 0.048, 0.48, 4.2]}, "conductivity_over_relaxation_time_by_axis_1e18_per_ohm_m_s": {"best conducting": {"300 K": [0.017, 0.17, 1.6, 12], "600 K": [0.01, 0.1, 0.99, 8.2], "900 K": [0.0069, 0.069, 0.68, 6.0]}, "second": {"300 K": [0.014, 0.13, 1.3, 8.1], "600 K": [0.0075, 0.074, 0.72, 5.8], "900 K": [0.005, 0.05, 0.49, 4.3]}, "third": {"300 K": [0.0044, 0.044, 0.43, 3.6], "600 K": [0.0032, 0.032, 0.32, 2.8], "900 K": [0.0025, 0.025, 0.25, 2.3]}}, "fermi_level_above_the_conduction_band_bottom_eV": {"300 K": [-0.12, -0.06, 0.0, 0.08], "600 K": [-0.33, -0.21, -0.09, 0.05], "900 K": [-0.56, -0.38, -0.2, 0.0]}, "conductivity_mass_in_electron_masses": {"300 K": [2.4, 2.5, 2.6, 3.6], "600 K": [4.1, 4.1, 4.2, 5.0], "900 K": [5.8, 5.8, 5.9, 6.7]}, "seebeck_mass_in_electron_masses": {"300 K": [3.2, 3.2, 3.4, 3.7], "600 K": [3.4, 3.4, 3.4, 3.2], "900 K": [3.2, 3.2, 3.2, 3.1]}, "highest_power_factor_over_relaxation_time_1e10_W_per_m_K2_s": {"300 K": 9.9, "600 K": 14, "900 K": 16}, "doping_at_that_power_factor_per_cm3": {"300 K": 4e+20, "600 K": 7e+20, "900 K": 1e+21}, "seebeck_coefficient_at_that_power_factor_microvolt_per_K": {"300 K": -156, "600 K": -187, "900 K": -195}, "gap_of_these_bands_eV": 3.65}, "structure": {"cell": {"a": 9.849, "b": 10.728, "c": 7.231, "beta": 127.52}, "sites": [["Ag", "4i", 0.1862, 0, 0.5108], ["Y", "4g", 0, 0.1906, 0], ["Mo", "4h", 0, 0.3301, 0.5], ["Mo", "4i", 0.2979, 0, 0.0311], ["O", "4i", 0.0623, 0, 0.8713], ["O", "4i", 0.4773, 0, 0.6644], ["O", "8j", 0.0477, 0.2323, 0.352], ["O", "8j", 0.1708, 0.3703, 0.0879], ["O", "8j", 0.2243, 0.375, 0.75]], "relaxed_in": "r²SCAN", "starting_structure": "a guess, made by putting other elements into another crystal's structure, and relaxing or resizing it with learned potentials"}, "ground_state": {"method": "r²SCAN", "program": "dft", "energy_above_hull_meV_per_atom": 0, "magnetic_order": "none"}, "notes_on_the_results": {"notes": ["The bands are r²SCAN's, corrected by a fit to HSE06's own levels at 38 k-points. Near the edges the fit misses a point that is left out of it by about 2 meV, on average.", "The bands have a gap of 3.65 eV, against a gap of 2.53 eV in r²SCAN with spin–orbit coupling.", "Within 0.3 eV of their bottom, the conduction bands have minima at Γ (one valley), at the zone-boundary point k = (0, 0, 0.5) (one valley, 0.04 eV higher), at Γ (one valley, 0.17 eV higher), at a point near k = (0.13, 1, 0.06) (2 valleys, 0.21 eV higher) and further off at other points. Here k is in the reciprocal axes of the conventional cell. Valleys with a barrier of under 15 meV between them count as one.", "The highest power factor is sought among the dopings of 10¹⁷ to 10²¹ per cm³ that give the coefficient the carriers' own sign, and leave the Fermi level within 0.5 eV of the gap. At 900 K it is still rising at one of those limits."]}, "run_times": {"this_property": ["r²SCAN+SOC single point with band energies, 5 runs (24 atoms, 36 k-points): from 33 s (bands at 8 k-points) to 86 s (bands at 55 k-points) on 16 vCPUs (Intel Xeon), summing to 5.3 min.", "Gaussian-process model of a hybrid's correction to the bands, 3 runs: 3 to 4 s each on 4 vCPUs (Intel Xeon), summing to 10 s.", "HSE06+SOC single point with band energies, 5 runs (24 atoms, 16 k-points, bands at 6 k-points, light settings): 1.8 to 2.2 min each on 32 vCPUs (Intel Xeon), summing to 10 min.", "BoltzTraP2, band interpolation and Boltzmann transport (24 atoms, 23 bands, 148 irreducible k-points): 12 s on 4 vCPUs (Intel Xeon).", "BoltzTraP2, band interpolation and search for valleys (24 atoms, 23 bands, 148 irreducible k-points): 4 s on 4 vCPUs (Intel Xeon).", "Together these used 6.8 vCPU-hours."]}}